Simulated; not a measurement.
{"formula": "Ba2Ca2BiSbS", "space_group": "I4mm", "property": "spin–orbit splittings at the band edges", "method": {"name": "r²SCAN with spin–orbit coupling", "program": "dft", "known_error": "In our tests on 11 semiconductors with no atom heavier than tellurium, r²SCAN's split-off energies were typically 5% under the measured ones (in Carrier and Wei, arXiv:cond-mat/0403409), while its gaps are usually too narrow, and its spin splittings have had only one test against measurement (Sakano et al., arXiv:1205.3005)."}, "notes": ["The bands, and so the gap, were made self-consistent with spin–orbit coupling, with no atom moved.", "Coordinates of k are in the reciprocal axes of the conventional cell.", "The remaining notes are on the crystal's structure and ground state.", "The ground state's two gaps alone don't show whether spin–orbit coupling has inverted the bands.", "Without spin–orbit coupling, the gap in r²SCAN+rVV10 of a compound of Pb, Bi or Po can be far wider than the real one, as it is in PbTe and Bi₂Te₃.", "With spin–orbit coupling a gap in r²SCAN+rVV10 is usually too narrow, unless the bands are inverted, so it needn't be nearer the real one than the gap without."], "caution": "Some of these results are doubtful; see the notes after them.", "values": {"r²SCAN_gap_without_the_coupling_eV": 0.83, "r²SCAN_gap_with_the_coupling_eV": 0.42, "valence_top_at": "zone-boundary point k = (0, 0, 1)", "conduction_bottom_at": "zone-boundary point k = (0, 0, 1)", "valence_spin_splitting_meV": 0, "valence_spin_splitting_coefficient_α_eV_Å": "under 0.05", "conduction_spin_splitting_meV": 0, "conduction_spin_splitting_coefficient_α_eV_Å": "under 0.05"}, "structure": {"cell": {"a": 5.241, "c": 18.062}, "sites": [["Ba", "2a", 0, 0, 0], ["Ba", "2a", 0, 0, 0.3472], ["Ca", "4b", 0, 0.5, 0.1715], ["Bi", "2a", 0, 0, 0.8003], ["Sb", "2a", 0, 0, 0.5471], ["S", "2a", 0, 0, 0.1733]], "relaxed_in": "r²SCAN+rVV10", "starting_structure": "a calculated one from the Open Quantum Materials Database"}, "ground_state": {"method": "r²SCAN+rVV10", "program": "dft", "energy_above_hull_meV_per_atom": 0, "magnetic_order": "none"}, "notes_on_the_results": {"notes": ["In so narrow a gap the coupling may have inverted the bands, which this calculation doesn't check.", "Without the coupling, neither edge is a threefold level that lies clear of the other bands, so no split-off energy is given.", "Spins at the valence edge: the band's two branches lie within 1 meV of each other. Near the zone-boundary point k = (0, 0, 1) they have no splitting that is linear in k, or one with a coefficient under 0.05 eV Å. The fit gives about 0.038, which is too small to be resolved here.", "Spins at the conduction edge: the band's two branches lie within 1 meV of each other. Near the zone-boundary point k = (0, 0, 1) they have no splitting that is linear in k, or one with a coefficient under 0.05 eV Å. The fit gives about 0.033, which is too small to be resolved here."]}, "run_times": {"this_property": ["r²SCAN single point, 2 runs (7 atoms): 7 s (36 k-points) and 15 s (147 k-points) on 4 vCPUs (AMD EPYC).", "r²SCAN single point with band energies, 2 runs (7 atoms, 100 k-points): 15 s (bands at 10 k-points) and 25 s (bands at 61 k-points) on 4 vCPUs (AMD EPYC).", "r²SCAN+SOC single point with band energies (7 atoms, 75 k-points, with a search for the band edges over many further k-points): 32 s on 16 vCPUs (AMD EPYC).", "Together these used 13 vCPU-minutes."]}}